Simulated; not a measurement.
{"formula": "Sc3CSb", "space_group": "Pm-3m", "property": "phonon-limited electrical resistivity", "method": {"name": "An attempt at harmonic phonons and their coupling to the electrons by linear response in r²SCAN, without spin–orbit coupling, and then at the Boltzmann equation, whose result our own script scales to the converged plasma energy", "program": "dft", "known_error": "In our tests, several metals that have been made had an imaginary phonon in PBEsol, and of the 48 that didn't, three had one in r²SCAN."}, "notes": ["The DFT code relaxed the crystal again in r²SCAN, where its volume is the same. Linear response gave its harmonic phonons and their coupling to the electrons, on a mesh that stands for a supercell 14 Å wide. The electrons' smearing of 0.4 eV, with which the phonons were calculated, can hide a weak charge-density wave. For the sums over the Fermi surface, the phonons and their coupling were interpolated onto a much denser mesh."], "caution": "Some of these results are doubtful; see the notes after them.", "values": {"resistivity_300K_microohm_cm": null}, "structure": {"cell": {"a": 4.513}, "sites": [["Sc", "3c", 0, 0.5, 0.5], ["C", "1b", 0.5, 0.5, 0.5], ["Sb", "1a", 0, 0, 0]], "relaxed_in": "r²SCAN", "starting_structure": "a calculated one, made by putting other elements into a structure from the Materials Project or the Crystallography Open Database and relaxing it with the learned potential PET-OMat"}, "ground_state": {"method": "r²SCAN", "program": "dft", "energy_above_hull_meV_per_atom": 0, "magnetic_order": "none"}, "notes_on_the_results": {"notes": ["No value is given. In r²SCAN it has an imaginary harmonic phonon, of 4.8i meV at q = (0.5, 0.5, 0) in the reciprocal axes of the cell that is given. The crystal may distort, or be held by its atoms' own motion, or the functional may be wrong. A mode this small can also come from too few k-points. In that phonon, Sc has 100% of the atoms' mean square displacement. Of the mean square motion between Sc and its nearest neighbours (C), nearly all is across the bonds. There were 2 runs, in which the phonons' mesh, the k-points and the Fermi surface's mesh stood for supercells of the following widths. At 14, 41 and 99 Å, some phonons came out imaginary between the calculated wavevectors, and λ was 0.50. At 16, 47 and 109 Å, a calculated phonon was imaginary, at 4.8i meV. The last run that gave numbers is the one at 14, 41 and 99 Å.", "The run's numbers follow all the same. They may be far off.", "By the Boltzmann equation, phonons give a perfect crystal 38.8 μΩ cm at 300 K.", "Carriers, in r²SCAN: a plasma energy of 4.11 eV, 0.59 states per eV per atom at the Fermi level, and a root mean square speed of 0.45 × 10⁶ m/s.", "Scattering: λ = 0.50, and λ_tr = 0.67 with each collision counted by how much it turns the current. Half of λ_tr comes from phonons under 17.1 meV. The lifetime, by Drude's formula, is 7.46 fs.", "In μΩ cm, the resistivity is 1207 λ_tr over the square of the plasma energy in eV, times 0.93 for how fully 300 K excites the phonons, and times 0.88 for the rest: the current favours the states that scatter least, and the bands change within kT of the Fermi level. With only the temperature and the phonons' excitation changed, as in Ziman's formula, it rises by 0.378% per K at 300 K, and falls to 5.89 μΩ cm at 77 K, where that formula errs high. Half of the resistivity at 77 K comes from phonons under 13.1 meV.", "The mean free path, weighted by the current, is 3.55 nm. A square wire 8 nm wide along an edge of the cubic cell would have 57.7 μΩ cm, if its walls scatter every electron diffusely. Wires in other directions may differ: in our two tests on cubic metals, they gave up to 7% more in NiAl, and about twice as much in ReO₃.", "By Drude's formula, the resistivity is scaled from the plasma energy on the Fermi surface's mesh to the converged one. The mean free path isn't scaled, and its change with the mesh isn't given. With an eighth of the points on the mesh for the Fermi surface, the resistivity comes out 2% lower, and the wire's differs by 2%. The full mesh's density of states is within 3% of the converged one. These numbers are from the run at 14, 41 and 99 Å. The phonons were calculated directly at none of the wavevectors that would double the primitive cell, so an instability there could be missed. The usual correction of the interpolated phonons, from a finer mesh of k-points, couldn't be had, so they are interpolated plainly, which can put λ a fifth or more off."]}, "run_times": {"this_property": ["r²SCAN single point, 2 runs (5 atoms): 5 s (5×5×5 k-mesh) and 8 s (11×11×11 k-mesh) on 4 vCPUs (Intel Xeon).", "r²SCAN relaxation (5 atoms, 500 k-points, 2 steps): 10 s on 4 vCPUs (Intel Xeon).", "r²SCAN DFPT electron–phonon coupling with its ground state, Boltzmann resistivity and Eliashberg equations (5 atoms, 9×9×9 k-mesh, 3×3×3 q-mesh, 22×22×22 fine k- and q-mesh): 5.5 min on 16 vCPUs (Intel Xeon).", "r²SCAN DFPT electron–phonon coupling with its ground state, Boltzmann resistivity and Eliashberg equations, stopped early after an imaginary phonon (5 atoms, 864 k-points, 32-point q-mesh): 3.0 min on 16 vCPUs (Intel Xeon).", "Together these used 2.3 vCPU-hours."]}}